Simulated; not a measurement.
{"formula": "NaCrHfO4", "space_group": "Imma", "property": "relaxed structure and formation energy", "method": {"name": "r²SCAN+U (U = 1 eV on Cr)", "program": "dft", "known_error": "On oxides and halides with a U in our tests, it missed measured formation enthalpies by 0.03 eV per atom and volumes by 1% on average. Its competing phases and elements may have used any of our builds. Put on one zero, their energies agreed within 0.13 meV per atom in nine of ten, but about one magnetic run in fifty ended in another state."}, "notes": ["A learned potential took the relaxation's first steps, and DFT finished it. No distortion of lower symmetry was looked for, except any that an order of spins or orbitals brings, so the crystal may be unstable against one.", "The values with spin–orbit coupling rest on a further run, with no atom moved and the spins started along c. All the others leave it out.", "The hull is built from a list of measured and predicted phases of these elements, in the same method. Most of those were relaxed by a learned potential and then loosely by DFT, which in a few left the potential's cell as it was.", "The energies of the metals with a U, and of O₂, F₂ and Cl₂, each have a shift that is fitted to measured formation enthalpies.", "A label such as O1 counts that element's sites, in the structure's order.", "The formation energy is relative to bcc Na, Cr's fitted energy, hcp Hf and O₂'s fitted energy.", "Our list of phases has no other structure of this formula, so none was compared.", "Its gap is called direct or indirect in the zone of the magnetic cell, which is twice as large as the crystal's primitive cell and folds its bands.", "In our tests on oxides, the gap in r²SCAN with a U missed measured ones by 0.5 eV on average, and was about as often too wide as too narrow.", "r²SCAN+U can choose the wrong magnetic order, or give one to a crystal that really has none."], "values": {"formation_energy_eV_per_atom": -2.868, "energy_above_hull_meV_per_atom": 102, "band_gap_eV": 3.16, "gap_is_direct": false, "least_direct_gap_eV": 3.19, "density_g_per_cm3": 6.1, "volume_Å3_per_atom": 12.34, "magnetic_order": "antiferromagnetic", "kind_of_order_is_decided_in_this_method": true, "net_moment_μB_per_formula_unit": 0.0, "formation_energy_with_spin_orbit_eV_per_atom": -2.867, "band_gap_with_spin_orbit_eV": 3.15, "dimensions_of_bonding": 3, "is_polar": false, "nearest_neighbours_Å": {"Cr–O": 2.03, "Hf–O": 2.08, "Na–O": 2.16}, "neighbours": {"Na": "4 O (2 at 2.16 and 2 at 2.22 Å) [NaO₄ tetrahedron, angles 107 to 117°]", "Cr": "6 O (4 at 2.03 and 2 at 2.05 Å) [CrO₆ octahedron, angles 81 to 99°]", "Hf": "6 O (2 at 2.08 and 4 at 2.10 Å) [HfO₆ octahedron, angles 79 to 101°]", "O1": "2 Cr at 2.03 Å, 1 Hf at 2.08 Å and 1 Na at 2.22 Å", "O2": "1 Cr at 2.05 Å, 2 Hf at 2.10 Å and 1 Na at 2.16 Å"}, "shortest_distances_of_other_pairs_Å": {"Cr–Cr": 3.07, "Cr–Hf": 3.12, "Hf–Hf": 3.21, "Na–Hf": 3.6, "Na–Cr": 3.67, "Na–Na": 3.71}, "lowest_mixture_of_other_formulas": [{"formula": "NaCrO2", "space_group": "R-3m", "share_of_atoms": 0.571, "formation_energy_eV_per_atom": -2.273, "structure_is_from": "the Materials Project"}, {"formula": "HfO2", "space_group": "P2_1/c", "share_of_atoms": 0.429, "formation_energy_eV_per_atom": -3.9, "structure_is_from": "the Materials Project"}], "energy_above_that_mixture_meV_per_atom": 102}, "structure": {"cell": {"a": 6.148, "b": 6.429, "c": 8.744}, "sites": [["Na", "4e", 0, 0.25, 0.6313], ["Cr", "4c", 0.25, 0.25, 0.25], ["Hf", "4a", 0, 0, 0], ["O", "8h", 0, 0.0447, 0.236], ["O", "8i", 0.2179, 0.25, 0.0165]], "relaxed_in": "r²SCAN+U (U = 1 eV on Cr)", "before_relaxation": {"source": "a calculated one from the Alexandria database", "space_group": "Imma", "cell": {"a": 6.259, "b": 6.457, "c": 8.858}, "sites": [["Na", "4e", 0, 0.25, 0.6291], ["Cr", "4c", 0.25, 0.25, 0.25], ["Hf", "4a", 0, 0, 0], ["O", "8h", 0, 0.0427, 0.2341], ["O", "8i", 0.2153, 0.25, 0.0156]]}}, "notes_on_the_results": {"notes": ["Through its 4 O, Na shares corners with 6 Cr and 6 Hf. Through its 6 O, Cr shares edges with 2 Cr and 4 Hf, and corners with 6 Na. Through its 6 O, Hf shares edges with 4 Cr and 2 Hf, and corners with 6 Na.", "Occupations of the d shells' natural orbitals, out of 1 for each spin, with U = 1 eV on Cr: Cr, majority 0.99, 0.98 × 2, 0.31 × 2 and minority 0.23 × 2, 0.09, 0.08 × 2."]}, "run_times": {"relaxation_and_ground_state": ["The learned potential PET-OMat, first guess at the structure, which DFT may not use (14 atoms): 10 s on 4 vCPUs (AMD EPYC).", "r²SCAN+U single point, 6 runs (spin-polarised): from 12 s (14 atoms, 4×4×4 k-mesh, light settings) to 48 s (28 atoms, 36 k-points, light settings) on 4 vCPUs (Intel Xeon), summing to 2.5 min.", "r²SCAN+U single point, 7 runs (spin-polarised): from 10 s (14 atoms, 6×6×6 k-mesh) to 35 s (28 atoms, 108 k-points) on 16 vCPUs (Intel Xeon), summing to 2.2 min.", "r²SCAN+U relaxation, 2 runs (spin-polarised): 8 s (14 atoms, 4×4×4 k-mesh, 6 steps) and 22 s (28 atoms, 30 k-points, 5 steps) on 16 vCPUs (Intel Xeon).", "r²SCAN+U single point (14 atoms, 4×4×4 k-mesh, light settings): 28 s on 4 vCPUs (Intel Xeon).", "r²SCAN+U single point with band energies, 4 runs (28 atoms, spin-polarised): from 15 s (24 k-points, bands at 12 k-points) to 51 s (108 k-points, bands at 15 k-points) on 16 vCPUs (Intel Xeon), summing to 2.2 min.", "r²SCAN+U+SOC single point with band energies (28 atoms, 24 k-points, bands at 12 k-points): 56 s on 16 vCPUs (Intel Xeon).", "Together these used 1.8 vCPU-hours."]}}